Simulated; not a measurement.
{"formula": "Na2OsCl6", "space_group": "R-3", "property": "refractive index and optical absorption", "method": {"name": "r²SCAN+rVV10 by independent particles, moved to HSE06's gap, without excitons, local fields, phonons or spin–orbit coupling", "program": "dft", "known_error": "We have no test on magnets, and in our tests on 54 other crystals with direct gaps over 1.2 eV, it missed the refractive index measured below the gap by 3% on average."}, "notes": ["The shift exceeds the gap that it corrects, so the strength of the absorption near the edge is uncertain. Where that absorption is strong, the index is uncertain too, even at long wavelengths. In a magnet one shift for all transitions is crude, and those within an ion's own shell, which colour many such crystals, are missing. Its magnetic order, with its orbitals, has less symmetry than the given structure, and so adds to any difference between polarisations. Domains, or warmth, would average that part out. Local fields would lower the index and the absorption most for light polarised perpendicular to its layers. In our tests on four layered semiconductors, that index less the one within the layers was 0.2 to 0.6 too high, so a large birefringence may be half the real one, and a small one many times too small or of the wrong sign. If p, d or f levels of Os form a band edge, spin–orbit coupling mixes them, which can brighten a weak or forbidden transition, though not one that parity forbids, and can shrink the spread between polarisations.", "Spin–orbit coupling, which is left out, may change the gap and this spectrum.", "The onsets share the error of HSE06's gap. In our one test on a magnet of a 4d or 5d metal HSE06's gap was about 2 eV wider than the measured one, and in 44 magnetic insulators of 3d metals it missed by 0.7 eV on average.", "The remaining notes are on the crystal's structure and ground state.", "Without a U, the gap in r²SCAN+rVV10 of a compound with moments on an open d shell can be several times too narrow.", "The magnetic orders were compared without spin–orbit coupling, which is strong on Os, and can change which is lowest.", "r²SCAN+rVV10 can choose the wrong magnetic order, or give one to a crystal that really has none."], "caution": "Some of these results are doubtful; see the notes after them.", "values": {"refractive_index_at_long_wavelengths": 1.98, "electronic_permittivity": 3.94, "refractive_index_at_589_nm": 1.99, "refractive_index_at_589_nm_by_polarisation": {"across c": 2.0, "along c": 1.97}, "birefringence_at_long_wavelengths": 0.064, "birefringence_at_589_nm": 0.355, "abbe_number": null, "onset_of_direct_absorption_at_1_per_μm_eV": 1.66, "onset_above_band_gap_eV": 0.07, "onset_of_direct_absorption_at_10_per_μm_eV": 1.73, "direct_absorption_at_589_nm_per_μm": 0.3, "efficiency_of_an_ideal_solar_cell_0.5_μm_thick_by_direct_absorption_percent": 15.7}, "structure": {"cell": {"a": 6.661, "c": 16.498}, "sites": [["Na", "6c", 0, 0, 0.3059], ["Os", "3a", 0, 0, 0], ["Cl", "18f", 0.0447, 0.3075, 0.0819]], "relaxed_in": "r²SCAN+rVV10", "starting_structure": "a calculated one, made by putting other elements into a structure from the Materials Project or the Crystallography Open Database and relaxing it with the learned potential PET-OMat"}, "ground_state": {"method": "r²SCAN+rVV10", "program": "dft", "energy_above_hull_meV_per_atom": 18, "magnetic_order": "antiferromagnetic"}, "notes_on_the_results": {"notes": ["Every transition is moved up by 1.16 eV, which makes the least direct gap 1.66 eV, as in HSE06. The band gap in HSE06 is 1.59 eV, and without phonons nothing is absorbed between the two.", "The transition across r²SCAN+rVV10's least direct gap is forbidden or nearly so: its Kane energy 2|p|²/m is under 0.01 eV. No transition at that point up to 3.0 eV higher has a mean Kane energy of 1 eV. But absorption is strong just above that gap, so the transition across the least direct gap doesn't describe the edge.", "Some polarisation reaches 1 per μm at 1.66 eV, but from 1.92 to 2.10 eV none does, and only at 2.21 eV do they all. By axis, it is first reached at 1.66 eV across c and 1.69 eV along c. In between, the strongest absorption falls back to 0.00 per μm, at 2.01 eV.", "Up to 9 eV, the mean ε₂, smoothed by 0.1 eV, has 6 peaks, of which the lowest in energy and the most prominent are 2.1 at 1.8 eV, 2.7 at 4.2 eV, 3.7 at 6.3 eV and 4.1 at 8.1 eV.", "Light of 589 nm lies above the direct gap, so the index there is the real part of a complex one, which we haven't tested and which can change fast with the wavelength. The mean index rises by 0.5900 from 656 to 486 nm, for an Abbe number of 1.7, which doesn't count, since the crystal absorbs at or near those wavelengths.", "Sunlight (AM1.5G) offers 25.7 mA/cm² above the band gap of 1.59 eV, of which a film 500 nm thick on a mirror, with no reflection at its front, absorbs 13.3 by direct transitions. With only the radiative loss of a perfect absorber with that gap, a film's efficiency would be 15.7%. That is as uncertain as the absorption near the edge.", "The order of its spins splits polarisations that the given structure makes alike, so the spread of the onsets is unsure, and the birefringence may owe something to that order.", "A weaker band lies below the main absorption, and the onset at 1 per μm may be either's.", "The remaining notes are on the crystal's structure and ground state.", "The crystal lies 18 meV per atom above another structure of this formula, one from Alexandria in space group P2_1/c.", "In its magnetic order, a distortion strains the crystal by up to 0.9% and shifts atoms by up to 0.02 Å, which is averaged out in the structure that is given.", "By the formula's charges, its Os has four 5d electrons, and in an octahedron spin–orbit coupling usually leaves such an ion with no moment (J = 0). So the real crystal may well have no moments on Os, and no order of them. In our tests K₂OsBr₆ and Ba₂YIrO₆ kept their moments even with the coupling, though both are really non-magnetic (Warzanowski et al., doi:10.1103/PhysRevB.108.125120, 2023; and Hammerath et al., arXiv:1707.06027, 2017)."]}, "run_times": {"this_property": ["HSE06 single point with band energies (18 atoms, 18 k-points, bands at 8 k-points, spin-polarised): 71 s on 16 vCPUs (Intel Xeon).", "r²SCAN+rVV10 single point with independent-particle optics (18 atoms, 96 k-points, 24-point k-mesh for the optics, 165 bands, k·p interpolation between the k-points, spin-polarised): 55 s on 16 vCPUs (AMD EPYC).", "r²SCAN+rVV10 single point with independent-particle optics (18 atoms, 96 k-points, 1 k-point for the optics, 33 empty bands, spin-polarised): 1.8 min on 16 vCPUs (Intel Xeon).", "Together these used 62 vCPU-minutes."]}}